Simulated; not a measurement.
{"formula": "AsI3", "space_group": "R-3", "property": "relaxed structure and ground state", "method": {"name": "r²SCANh", "program": "dft", "in_general": "The crystal is relaxed with density functional theory in a plane-wave PAW code, using r²SCANh, a hybrid of r²SCAN with a tenth of exact exchange, with spin. DFT starts from a learned potential's guess (PET-MAD or PET-OMat) where that lies near the starting structure, and from the starting structure too where the guess goes far. A few collinear magnetic orders are tried wherever a moment survives, and the relaxation keeps the starting symmetry unless such an order lowers it. All this is at 0 K, for perfectly ordered crystals, without zero-point energy, spin–orbit coupling, a Hubbard U or long-range dispersion forces. Here r²SCAN relaxes each crystal first and searches its magnetic orders. r²SCANh then relaxes it again on a coarser k-mesh, and its energy is corrected to the usual mesh by the change that r²SCAN shows between the two. That leaves an error of about 2 meV per atom in an insulator, and up to 20 in a metal. Where both functionals give a crystal no moments and a gap of over 0.15 eV, and r²SCAN shows that the coarser mesh displaces its structure, that is corrected in the same way.", "caveats": ["Spin–orbit coupling, which is left out, may narrow this gap. In our tests on 207 iodides, pooled over methods from PBE and r²SCAN to hybrids and G₀W₀, it took 0.2 eV off the gap in the median, and up to 0.5."]}, "structure": {"cell": {"a": 7.393, "c": 22.077}, "sites": [["As", "6c", 0, 0, 0.1946], ["I", "18f", 0.0045, 0.3134, 0.7503]], "relaxed_in": "r²SCANh", "starting_structure": "a measured one from the Crystallography Open Database", "before_relaxation": {"space_group": "R-3", "cell": {"a": 7.208, "c": 21.436}, "sites": [["As", "6c", 0, 0, 0.1985], ["I", "18f", 0, 0.3182, 0.7489]]}}, "values": {"volume_Å3_per_atom": 43.54, "density_g_per_cm3": 4.34, "formation_energy_eV_per_atom": -0.215, "band_gap_eV": 3.0, "least_direct_gap_eV": 3.1, "magnetic_order": "none"}, "measured": ["Measured at an unlisted temperature: a = 7.208 Å and c = 21.436 Å (Trotter, Zeitschrift für Kristallographie 121, 81, 1965; COD 9008097). The relaxed volume is 8.3% larger. In the measured cell, the relaxed fractional coordinates put every atom within 0.09 Å of its measured place."], "notes_on_the_results": {"notes": ["Relaxed AsI₃: space group R-3, 8 atoms in the primitive cell, 43.54 Å³ per atom, 4.34 g/cm³", "Neighbours: As has 3 I at 2.60 Å [AsI₃ trigonal pyramid]. I has 1 As at 2.60 Å.", "The strongest bonds, judged by their lengths, form separate AsI₃ groups, and the shortest contact between those is As–I at 3.52 Å.", "Formation energy: −0.215 eV per atom, from grey As (space group R-3m) and solid I₂ (space group Cmce).", "Magnetism: no moments.", "r²SCAN had relaxed the crystal to 42.72 Å³ per atom.", "Band gap (r²SCANh): 3.00 eV, indirect, from a point near k = (0.14, −0.1, 1.42) to Γ. The least direct gap is 3.10 eV, at a point near k = (0, 0, 0.99). Spin–orbit coupling, which is left out, may narrow this gap. In our tests on 207 iodides, pooled over methods from PBE and r²SCAN to hybrids and G₀W₀, it took 0.2 eV off the gap in the median, and up to 0.5. On this structure r²SCAN's gap is 2.48 eV, and its least direct gap is 2.57 eV. Here k is in the reciprocal axes of the conventional cell."]}, "run_times": {"this_calculation": ["r²SCAN single point, 3 runs (8 atoms): from 4 s (16 k-points) to 22 s (32 k-points, spin-polarised) on 4 vCPUs (AMD EPYC), summing to 35 s.", "r²SCAN relaxation (8 atoms, 32 k-points, 8 steps): 39 s on 4 vCPUs (AMD EPYC).", "r²SCAN relaxation (8 atoms, 100 k-points, 4 steps): 19 s on 16 vCPUs (Intel Xeon).", "r²SCANh relaxation (8 atoms, 16 k-points, 7 steps): 2.0 min on 16 vCPUs (AMD EPYC).", "r²SCAN single point with band energies, 2 runs (8 atoms, 25 k-points): 10 s (bands at 25 k-points) and 16 s (bands at 50 k-points) on 4 vCPUs (AMD EPYC).", "r²SCANh single point with band energies (8 atoms, 25 k-points, bands at 3 k-points): 52 s on 16 vCPUs (AMD EPYC).", "Together these used 58 vCPU-minutes."]}}